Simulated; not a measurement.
{"formula": "VCl3", "space_group": "R-3", "property": "relaxed structure and ground state", "method": {"name": "PBE", "program": "VASP 6.6.1", "in_general": "The crystal is relaxed with density functional theory in VASP, a plane-wave PAW code, using PBE, a GGA functional, with spin. DFT starts from a learned potential's guess (PET-MAD or PET-OMat) where that lies near the starting structure, and from the starting structure too where the guess goes far. A few collinear magnetic orders are tried wherever a moment survives, and the relaxation keeps the starting symmetry unless such an order lowers it. All this is at 0 K, for perfectly ordered crystals, without zero-point energy, spin–orbit coupling, a Hubbard U or long-range dispersion forces. VASP gives the energies, forces and stresses, and our own optimiser moves the atoms and the cell, with the stress corrected for the finite cutoff.", "caveats": ["The ground state's runs didn't search the filling of the open d or f shell, so a state of lower energy, perhaps with a gap, may have been missed."]}, "caution": "Some of these results are doubtful; see the notes after them.", "values": {"volume_Å3_per_atom": 28.33, "density_g_per_cm3": 2.31, "formation_energy_eV_per_atom": -1.293, "band_gap_eV": 0.0, "magnetic_order": "ferromagnetic", "net_spin_moment_μB_per_formula_unit": 2.0, "largest_atomic_spin_moment_μB": 1.75}, "structure": {"cell": {"a": 6.247, "c": 20.114}, "sites": [["V", "6c", 0, 0, 0.1667], ["Cl", "18f", 0, 0.3783, 0.4324]], "relaxed_in": "PBE", "starting_structure": "a measured one from the Crystallography Open Database", "before_relaxation": {"space_group": "R-3", "cell": {"a": 6.012, "c": 17.34}, "sites": [["V", "6c", 0, 0, 0.1667], ["Cl", "18f", 0, 0.3333, 0.422]]}}, "measured": ["Measured at an unlisted temperature: a = 6.012 Å and c = 17.340 Å (Klemm and Krose, Zeitschrift für anorganische und allgemeine Chemie 253, 218, 1947; COD 1536707). Cells that old were often given in kX units, and so may be 0.2% too short. The relaxed volume is 25.2% larger. In the measured cell, the relaxed fractional coordinates put the farthest atom 0.33 Å from its measured place."], "notes_on_the_results": {"notes": ["Relaxed VCl₃: space group R-3, 8 atoms in the primitive cell, 28.33 Å³ per atom, 2.31 g/cm³", "Neighbours: V has 6 Cl at 2.38 Å [VCl₆ octahedron, angles 82 to 98°]. Cl has 2 V at 2.38 Å (98° apart). The shortest V–V distance is 3.61 Å.", "The strongest bonds, judged by their lengths, form layers, and the shortest contact between those is Cl–Cl at 4.44 Å.", "DFT ends in this structure both from the starting structure and from a learned potential's guess.", "Formation energy: −1.293 eV per atom, from bcc V (space group Im-3m) and Cl₂ molecules.", "Magnetism: undecided, since the lowest states are too close to rank with confidence. One has opposed spins and no net moment, and the results here are for another, which is ferromagnetic, with a net moment of 2.00 μB per formula unit (μ₀M = 0.206 T). The moments within atomic spheres, whose radii are about 0.4 of each atom's shortest bond and so grow with it, are V 1.75 μB.", "This is the lowest state found from 19 collinear starts. On the structure relaxed from parallel spins, rougher runs with fewer k-points give the states these energies in meV per V, by the share of V–V pairs that are opposed: parallel, 0; none at 3.61 Å, all at 6.70 Å and none at 7.21 Å, +0.3; 1/3 at 3.61 Å, all at 6.70 Å and 2/3 at 7.21 Å, +37; 1/3 at 3.61 Å, none at 6.70 Å and all at 7.21 Å, +40; all at 3.61 Å, all at 6.70 Å and all at 7.21 Å, +160. With each relaxed and with the full k-points, the best other state lies 0.3 meV per V higher. The list leaves out further states, from +41 up.", "The V ions lie on a symmetry axis with their d level partly filled. Uniform strains that split it led to no clearly lower state, but no run started from a Jahn–Teller distortion that alternates from ion to ion. So PBE could have missed a gap that needs such a distortion, or an order of the orbitals or charges.", "Band gap (PBE): none, or under 0.05 eV, as the valence and conduction bands touch or nearly do. The density of states at the Fermi level, averaged over about 0.1 eV, is 0.65 per eV per atom. Its spin polarisation is 100%, in favour of the majority spin. It is a half-metal: the minority spin has a gap of 3.73 eV, with the Fermi level 2.28 eV above the gap's lower edge."], "on_the_method": {"caveats": ["Its layers, chains or molecules are all but unbound in this functional, so its volume probably depends on where the relaxation stopped."]}}, "run_times": {"this_calculation": ["VASP, PBE single point, 16 runs (8 atoms, light settings): from 23 s (25 k-points, spin-polarised) to 2.0 min (50 k-points, spin-polarised) on 16 vCPUs, summing to 14 min.", "VASP, PBE single point, 10 runs (spin-polarised, light settings): from 57 s (16 atoms, 49 k-points) to 23 min (32 atoms, 32 k-points) on 32 vCPUs (AMD EPYC), summing to 42 min.", "The learned potential PET-OMat, finite-difference Hessian to precondition DFT's relaxation, 5 runs: from 8 s (8 atoms) to 11 s (16 atoms) on 4 vCPUs (AMD EPYC), summing to 47 s.", "VASP, PBE relaxation, 4 runs (8 atoms, spin-polarised): from 2.2 min (36 k-points, 4 steps) to 13 min (50 k-points, 10 steps) on 16 vCPUs (AMD EPYC), summing to 25 min.", "VASP, PBE relaxation (16 atoms, 100 k-points, spin-polarised, 3 steps): 7.9 min on 32 vCPUs (AMD EPYC).", "VASP, PBE single point with band energies (8 atoms, 200 k-points, bands at 128 k-points, spin-polarised): 3.9 min on 16 vCPUs (AMD EPYC).", "Together these used 38 vCPU-hours."]}}